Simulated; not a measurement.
{"material": "amorphous Ti₄₆Ge₃₃Ta₂₁ oxide", "nominal_atomic_percent": {"Ge": 10.63, "O": 67.79, "Ta": 6.76, "Ti": 14.81}, "how_its_cells_were_made": "The learned potential PET-MAD-S 1.6 cooled 6 melts of about 100 atoms (starting temperature 3100 to 4200 K) at 67 to 92 K/ps, with its pressure corrected to DFT's, to 45% of their starting temperature, and then to 300 K in a few ps. VASP, in r²SCAN+rVV10 without spin, then relaxed each glass's atoms and volume at 0 K. Springs kept the hot anions from pairing. So fast a quench leaves more disorder than a real glass has, and the composition may really crystallise or unmix.", "cell": "Number 5 of 6. One cell's values scatter about the glass's.", "atoms_in_the_cell": {"Ge": 10, "O": 68, "Ta": 8, "Ti": 14}, "structure": {"method": "A learned potential's quench, last relaxed in r²SCAN+rVV10 by our DFT code.", "cubic_cell_side_angstrom": 11.011, "positions_angstrom": {"Ge": [[3.2, 4.47, 5.7], [10.15, 6.95, 10.76], [9.34, 6.37, 2.99], [6.93, 6.06, 6.37], [5.33, 7.01, 8.8], [5.86, 5.38, 1.5], [1.44, 2.57, 9.6], [10.27, 10.72, 6.15], [2.72, 5.57, 8.69], [10.78, 4.21, 0.58]], "O": [[8.0, 2.51, 4.07], [7.92, 9.01, 7.62], [2.84, 3.4, 3.15], [1.48, 9.11, 3.97], [5.95, 5.73, 7.77], [5.0, 8.5, 7.89], [3.32, 5.55, 7.06], [0.89, 0.47, 5.8], [5.39, 2.07, 3.45], [7.41, 1.39, 8.45], [1.04, 4.87, 1.63], [9.57, 4.86, 3.89], [4.99, 8.86, 3.11], [3.46, 9.9, 5.97], [4.1, 2.81, 0.81], [7.91, 3.85, 8.24], [10.07, 3.71, 6.91], [0.31, 2.16, 8.31], [10.39, 5.25, 10.21], [4.75, 4.38, 4.97], [7.4, 9.95, 10.17], [8.84, 2.52, 10.07], [5.79, 10.7, 6.94], [8.56, 0.45, 1.31], [9.39, 6.11, 1.29], [6.07, 2.44, 6.06], [2.54, 9.3, 1.25], [6.49, 4.69, 10.99], [2.3, 5.48, 4.55], [4.36, 0.42, 1.2], [9.55, 3.46, 1.59], [2.19, 7.04, 2.85], [2.18, 3.16, 6.27], [3.75, 1.08, 7.32], [1.53, 8.07, 6.3], [6.51, 1.76, 10.91], [7.79, 9.24, 2.31], [4.12, 5.48, 1.61], [5.22, 2.84, 9.02], [3.99, 6.33, 9.65], [10.49, 9.57, 7.43], [0.64, 7.48, 0.48], [8.04, 7.05, 3.89], [6.54, 6.99, 1.63], [9.56, 1.24, 6.63], [6.15, 7.44, 5.58], [9.69, 10.02, 4.67], [0.51, 2.72, 0.03], [10.76, 7.38, 3.38], [11.0, 6.11, 5.68], [1.44, 6.71, 8.68], [7.45, 4.68, 5.45], [4.84, 0.05, 9.33], [8.6, 6.4, 6.85], [0.04, 2.94, 4.66], [2.33, 4.05, 9.36], [6.51, 4.47, 2.81], [9.59, 10.97, 9.5], [7.06, 9.68, 4.84], [5.26, 8.98, 0.31], [2.67, 1.39, 9.92], [2.26, 9.51, 8.56], [10.21, 1.06, 3.09], [10.38, 7.88, 9.12], [2.93, 0.51, 3.48], [6.67, 7.25, 9.87], [10.69, 9.61, 1.87], [8.88, 8.22, 10.82]], "Ta": [[5.62, 1.53, 7.52], [3.85, 1.95, 2.53], [1.21, 7.16, 4.67], [8.1, 0.63, 10.56], [9.63, 2.84, 3.36], [6.94, 3.34, 9.78], [9.35, 10.38, 2.78], [3.86, 10.22, 7.89]], "Ti": [[9.05, 9.26, 9.07], [9.49, 5.14, 5.89], [2.26, 10.51, 4.81], [6.56, 9.12, 6.49], [4.38, 1.46, 10.58], [6.96, 8.27, 0.3], [0.94, 8.31, 8.02], [6.32, 3.5, 4.37], [9.17, 2.43, 8.14], [1.16, 8.39, 1.92], [0.53, 2.43, 6.3], [2.57, 5.16, 2.51], [6.73, 8.38, 3.62], [4.27, 9.6, 1.62]]}}, "density": {"method": "The volume that VASP's r²SCAN+rVV10 gave after the learned potential's quench.", "known_error": "It was 4% from the measured density (root mean square) in 45 oxide glasses and dense films.", "g_per_cm3": 4.89}, "thermal_conductivity": {"method": "Calculated by the harmonic theory of Allen and Feldman, in r²SCAN+rVV10 without spin, by our plane-wave PAW DFT code. That relaxed the cell's atoms again at its volume, to 0.003 eV/Å, and found its force constants by perturbation theory, at 500 eV and Γ. They were interpolated to 4×4×4 wavevectors, with the long-ranged forces of the Born charges. A mode's diffusivity sums its couplings to the others by the heat flux, and we gave that sum's delta function a Gaussian's standard deviation of 1.2 meV, which is four spacings of the lower half of the modes. The modes have Bose–Einstein statistics, and the structure is frozen at every temperature. Anharmonicity, the long free paths of sound waves, any electrons' heat and a film's interfaces are left out.", "known_error": "It usually reads low, and it failed its check on films. For about 55 bulk oxide glasses at room temperature, it gave a median 0.8 of the measured value, and 0.65 to 1.1 for eight in ten. About a quarter of those were measured as diffusivities, which we multiplied by our own heat capacities. For 19 oxide and nitride films the median was 0.8 too, but that range was 0.5 to 1.6, and it predicted the changes between one laboratory's films no better than assuming none. In–Zn and In–Ga–Zn oxides read 0.45 to 0.75, and no oxide of Hf or Zr could be checked. Other temperatures are nearly unchecked, and the cold values can be much lower still, as Si₃N₄'s was at 100 K.", "at_300_k_w_per_m_k": 0.747, "along_x_y_and_z_at_300_k_w_per_m_k": [0.772, 0.703, 0.766], "by_temperature_w_per_m_k": {"100 K": 0.381, "150 K": 0.522, "200 K": 0.621, "250 K": 0.693, "300 K": 0.747, "400 K": 0.819, "500 K": 0.861, "600 K": 0.888}}, "dielectric_response": {"method": "Perturbation theory in r²SCAN+rVV10 by our DFT code, on a shifted 2×2×2 mesh, with the ions' part from the harmonic modes at Γ. One soft mode can dominate that part in a cell.", "known_error": "These weren't themselves checked against measurements. In 356 oxide cells both constants were a median 2% above those of a method in VASP, whose static constant erred by about 25% against measured oxides. That one was 1.6 to 1.8 times too high for five of nine films with much La or Zr, and only 0.4 to 0.6 of the four highest measured constants, those of Nb₂O₅, SrTa₂O₆, LaLuO₃ and a bismuth borate.", "electronic_dielectric_constant": 4.09, "static_dielectric_constant": 14.3, "mean_born_charges_e": {"Ge": 3.95, "O": -2.27, "Ta": 5.67, "Ti": 4.98}}, "run_times": ["r²SCAN+rVV10 relaxation, perturbation theory with a field and Allen–Feldman sums in our DFT code (100 atoms): 559 s on 16 vCPUs (AMD EPYC)."]}